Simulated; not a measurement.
{"formula": "Sc4CON2", "space_group": "I4/mmm", "property": "surface energy and work function", "of": {"face": "(1 0 0)", "termination": "Sc4CON2, with Sc4CON2 at 2.26 Å beneath it as cut"}, "method": {"name": "r²SCAN on a slab", "program": "dft", "known_error": "In our r²SCAN tests, work functions were 0.2 eV too low on average and up to 0.7 (37 faces of 16 crystals), and five elements' mean surface energies within 21% of measurement; compounds' are untested."}, "notes": ["The surface stress is rough: in our test on one face of a metal, it went from 0.8 to 1.9 N/m with the mesh and the thickness.", "The cut breaks 9.7 Sc–N (2.26 Å), 4.9 Sc–C (2.26 Å) and 4.9 Sc–O (2.26 Å) bonds per nm², for the two new faces together.", "The slab is bare and stoichiometric. A learned potential (PET-OMat) chose its cut and starting positions, from which r²SCAN relaxed it. A reconstruction may have been missed, and no other thickness was tried."], "caution": "The crystal's structure or ground state is in some doubt; see the notes after the results.", "structure": {"cell": {"a": 4.522, "c": 9.09}, "sites": [["Sc", "4c", 0, 0.5, 0], ["Sc", "4e", 0, 0, 0.2452], ["C", "2a", 0, 0, 0], ["O", "2b", 0, 0, 0.5], ["N", "4d", 0, 0.5, 0.25]], "relaxed_in": "r²SCAN", "starting_structure": "a calculated one from the Alexandria database", "slab": {"atoms": 40, "thickness_A": 11.3, "surface_cell": {"a": 4.52, "b": 9.09, "gamma": 90.0}}}, "values": {"surface_energy_J_per_m2": 1.33, "work_function_eV": 3.29, "tensile_surface_stress_averaged_over_directions_N_per_m": 2.9, "outer_atoms_move_out_from_slab_middle_A": {"Sc": -0.06, "N": -0.06, "C": -0.03, "O": -0.07}}, "ground_state": {"method": "r²SCAN", "program": "dft", "energy_above_hull_meV_per_atom": 5, "magnetic_order": "none"}, "notes_on_the_results": {"notes": ["The remaining notes are on the crystal's structure and ground state.", "The ground state's bands, in r²SCAN, touch or overlap only slightly, and that functional can close a real gap."]}, "run_times": {"this_property": ["The learned potential PET-OMat, first guess at the structure, which DFT may not use (8 atoms): 12 s on 4 vCPUs (AMD EPYC).", "The learned potential PET-OMat, screening and relaxations of candidate slabs, 3 runs (at most 112 atoms): from 21 s (1 face) to 2.0 min (12 faces) on 16 vCPUs (AMD EPYC), summing to 3.0 min.", "r²SCAN relaxation in a fixed cell, 4 runs (cell with vacuum): from 20 s (24 atoms, 64 k-points, 4 steps) to 78 s (48 atoms, 32 k-points, 6 steps) on 16 vCPUs, summing to 2.3 min.", "r²SCAN single point, 6 runs: from 18 s (16 atoms, 1,224 k-points) to 47 s (40 atoms, 72 k-points, cell with vacuum) on 16 vCPUs, summing to 3.0 min.", "r²SCAN single point, 2 runs (8 atoms): 29 s (2,160 k-points) and 95 s (2,448 k-points) on 4 vCPUs.", "r²SCAN single point with band energies (48 atoms, 72 k-points, bands at 18 k-points, cell with vacuum): 66 s on 16 vCPUs (AMD EPYC).", "Together these used 2.7 vCPU-hours.", "These runs were for 4 cuts of its faces together."]}}